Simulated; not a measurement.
{"formula": "Cs2LiInCl6", "space_group": "R-3m", "property": "relaxed structure and formation energy", "method": {"name": "r²SCAN+rVV10", "program": "dft", "known_error": "On compounds with a large volume per atom in our tests, it missed measured formation enthalpies by 0.06 eV per atom and volumes by 1.7% on average. Its competing phases and elements may have used any of our builds. Put on one zero, their energies agreed within 0.13 meV per atom in nine of ten, but about one magnetic run in fifty ended in another state."}, "notes": ["A learned potential took the relaxation's first steps, and DFT finished it. No distortion of lower symmetry was looked for, except any that an order of spins or orbitals brings, so the crystal may be unstable against one.", "The hull is built from a list of measured and predicted phases of these elements, in the same method. Most of those were relaxed by a learned potential and then loosely by DFT, which in a few left the potential's cell as it was.", "A label such as Cs1 counts that element's sites, in the structure's order.", "The formation energy is relative to bcc Cs, bcc Li, fcc In and Cl₂ molecules.", "The gap of a halide in r²SCAN+rVV10 is typically 25 to 35% too narrow, by our tests."], "caution": "Some of these results are doubtful; see the notes after them.", "structure": {"cell": {"a": 7.253, "c": 35.947}, "sites": [["Cs", "6c", 0, 0, 0.1261], ["Cs", "6c", 0, 0, 0.2901], ["Li", "6c", 0, 0, 0.4119], ["In", "3a", 0, 0, 0], ["In", "3b", 0, 0, 0.5], ["Cl", "18h", 0.1604, 0.8396, 0.4579], ["Cl", "18h", 0.1639, 0.8361, 0.0405]], "relaxed_in": "r²SCAN+rVV10", "before_relaxation": {"source": "a measured one from the Crystallography Open Database", "space_group": "R-3m", "cell": {"a": 7.318, "c": 36.24}, "sites": [["Cs", "6c", 0, 0, 0.126], ["Cs", "6c", 0, 0, 0.2892], ["Li", "6c", 0, 0, 0.4082], ["In", "3a", 0, 0, 0], ["In", "3b", 0, 0, 0.5], ["Cl", "18h", 0.16, 0.84, 0.4587], ["Cl", "18h", 0.1623, 0.8377, 0.0389]]}}, "values": {"formation_energy_eV_per_atom": -2.04, "energy_above_hull_meV_per_atom": 0, "cohesive_energy_eV_per_atom": 3.41, "band_gap_eV": 4.0, "gap_is_direct": true, "least_direct_gap_eV": 4.0, "density_g_per_cm3": 3.65, "volume_Å3_per_atom": 27.29, "magnetic_order": "none", "dimensions_of_bonding": 3, "is_polar": false, "nearest_neighbours_Å": {"In–Cl": 2.52, "Li–Cl": 2.53, "Cs–Cl": 3.63}, "neighbours": {"Cs1 and Cs2": "12 Cl at 3.63 to 3.70 Å", "Li": "6 Cl (3 at 2.53 and 3 at 2.61 Å) [LiCl₆ octahedron, angles 84 to 93°]", "In1 and In2": "6 Cl at 2.52 Å [InCl₆ octahedron]", "Cl1 and Cl2": "1 In at 2.52 Å, 1 Li at 2.53 to 2.61 Å and 4 Cs at 3.63 to 3.70 Å"}, "shortest_distances_of_other_pairs_Å": {"Li–In": 3.17}, "lowest_mixture_of_other_formulas": [{"formula": "Cs3In2Cl9", "space_group": "R-3c", "share_of_atoms": 0.467, "formation_energy_eV_per_atom": -1.942, "structure_is_from": "the Materials Project"}, {"formula": "Cs3InCl6", "space_group": "Pbcm", "share_of_atoms": 0.333, "formation_energy_eV_per_atom": -2.076, "structure_is_by_analogy": true}, {"formula": "LiCl", "space_group": "Fm-3m", "share_of_atoms": 0.2, "formation_energy_eV_per_atom": -2.126, "structure_is_from": "the Materials Project"}], "energy_above_that_mixture_meV_per_atom": -17}, "measured": ["Measured at an unlisted temperature: a = 7.318 Å and c = 36.240 Å (Reber et al., Inorganic Chemistry 28, 3249, 1989; COD 4344490). The relaxed volume is 2.6% smaller. In the measured cell, the relaxed fractional coordinates put every atom within 0.14 Å of its measured place.", "Measured: volume 28.02 Å³/atom (diffraction)."], "notes_on_the_results": {"notes": ["Through its 6 Cl, Li shares a face with 1 In, and corners with 3 In. Through its 6 Cl, In1 shares corners with 6 Li. Through its 6 Cl, In2 shares faces with 2 Li. That count leaves out Cs.", "Learned potentials relaxed some other structures of this formula and put them higher, and DFT didn't calculate them, so one may still be lower. The nearest is in space group Fm-3m, and is estimated to lie about 10 meV per atom higher.", "The relaxed crystal is itself among the listed phases, one from the Materials Project, and the Materials Project or the COD lists a sample in its space group.", "No moments survive from a start with parallel spins.", "The band gap is direct, at Γ."]}, "run_times": {"relaxation_and_ground_state": ["r²SCAN+rVV10 single point (20 atoms, 25 k-points, spin-polarised): 17 s on 4 vCPUs (AMD EPYC).", "r²SCAN+rVV10 single point (20 atoms, 108 k-points): 9 s on 16 vCPUs (AMD EPYC).", "r²SCAN+rVV10 relaxation (20 atoms, 25 k-points, 5 steps): 12 s on 16 vCPUs (AMD EPYC).", "r²SCAN+rVV10 single point with band energies (20 atoms, 25 k-points, bands at 26 k-points): 10 s on 16 vCPUs (AMD EPYC).", "r²SCAN+rVV10 single point with band energies (20 atoms, 25 k-points, bands at 3 k-points): 12 s on 4 vCPUs (AMD EPYC).", "Together these used 10 vCPU-minutes."]}}